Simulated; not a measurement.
{"formula": "CsYMnS3", "space_group": "Cmcm", "property": "magnetic ground state among collinear orders", "method": {"name": "r²SCAN+rVV10", "program": "dft", "known_error": "On insulators without a U in our tests, it told rightly whether a magnet has a net moment or is an antiferromagnet in 124 of 135, missed measured ordered moments by 0.4 μB on average, and gave an order to 9 of 22 that really have none. Its competing phases and elements may have used any of our builds. Put on one zero, their energies agreed within 0.13 meV per atom in nine of ten, but about one magnetic run in fifty ended in another state."}, "notes": ["The moments are spins alone, and a site's is that within a sphere whose radius is about 0.4 of its atom's shortest bond.", "A label such as S2 counts that element's sites, in the structure's order.", "Without a U, the gap in r²SCAN+rVV10 of a compound with moments on an open d shell can be several times too narrow."], "caution": "Some of these results are doubtful; see the notes after them.", "values": {"magnetic_order": "antiferromagnetic", "kind_of_order_is_decided_in_this_method": true, "net_moment_μB_per_formula_unit": 0.0, "site_moments_μB": {"Mn": [4.0, -4.0], "S2": [0.04, -0.04]}, "list_of_orders": [{"order": "the ground state's order (spins opposed in all of the Mn–Mn pairs at 4.05 Å, none at 5.48 Å and half at 7.88 Å)", "energy_meV_per_magnetic_atom": -79}, {"order": "spins opposed in all of the Mn–Mn pairs at 4.05 Å, half at 5.48 Å and half at 7.88 Å", "energy_meV_per_magnetic_atom": -72}, {"order": "spins opposed in all of the Mn–Mn pairs at 4.05 Å, all at 5.48 Å and half at 7.88 Å", "energy_meV_per_magnetic_atom": -64}, {"order": "spins opposed in none of the Mn–Mn pairs at 4.05 Å, all at 5.48 Å and none at 7.88 Å", "energy_meV_per_magnetic_atom": -38}, {"order": "parallel spins", "energy_meV_per_magnetic_atom": 0}]}, "structure": {"cell": {"a": 4.026, "b": 15.242, "c": 10.645}, "sites": [["Cs", "4c", 0, 0.2628, 0.25], ["Y", "4a", 0, 0, 0], ["Mn", "4c", 0, 0.5409, 0.25], ["S", "4c", 0, 0.9518, 0.25], ["S", "8f", 0, 0.3837, 0.5573]], "relaxed_in": "r²SCAN+rVV10", "starting_structure": "a calculated one, made by putting other elements into a structure from the Materials Project or the Crystallography Open Database and relaxing it with the learned potential PET-OMat"}, "ground_state": {"method": "r²SCAN+rVV10", "program": "dft", "energy_above_hull_meV_per_atom": 0}, "notes_on_the_results": {"notes": ["By their coarse meshes of k-points, the list's energies can be several meV off.", "Spins are opposed in all of the Mn–Mn pairs at 4.03 Å and in none at 5.47 Å. The spins form alternating (110) layers, 3.9 Å apart.", "This is the lowest state found from nine collinear starts. The list's distances and energies, per Mn, are from rougher runs with fewer k-points, on the structure relaxed from parallel spins. With the two compared states relaxed and with the full k-points, this state lies 84 meV per Mn below parallel spins. The list leaves out further states, from −37 up."]}}